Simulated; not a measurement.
{"formula": "Ru5Ir3", "space_group": "Cmmm", "property": "orbital make-up of the electronic states", "method": {"name": "r²SCAN, with Löwdin's projections of the states", "program": "our DFT code", "known_error": "In our tests on 61 crystals, our DFT code and VASP agreed within 0.05 eV on a centre and 1 point on a share nine times in ten, but another choice of orbitals often changes a share by 10 to 60% of itself, and typically moves a centre by 0.1 eV, or by 0.3 for an early metal's d and 0.7 for a metal's p."}, "notes": ["Our DFT code projects the states on free atoms' orbitals, made orthogonal by Löwdin's method, and our own script averages over energy, so counts and shares are approximate.", "A shell's centre is the mean energy of the middle 80% of its filled states, over all its element's atoms, and its marks are the means around their 10% and 90% points. Its count includes its share of the bonds, so a formally empty shell has one too.", "Energies are from the Fermi level, and states are counted down to −12 eV. A shell may have gaps between its marks, so its centre is a mean and needn't be a level. Weight in a distant band can pull a mark far out, and the centre too.", "Densities of states are of both spins, and are converged to about 5%, except beside narrow peaks and in dips. Those at the Fermi level are averaged over about 0.1 eV, so beside a steep edge they take in its tail.", "The rest of the states lies in shells that aren't named, such as most elements' outer s, or in no orbital, as between the atoms. Most metals' empty p shells aren't projected on, so their neighbours' counts and shares take in part of that weight.", "These states are calculated without spin–orbit coupling, which would split Ir 5d."], "values": {"filled_shells": {"Ru 4d": {"electrons_per_atom": 7.1, "centre_eV": -3.21, "lower_mark_eV": -6.1, "upper_mark_eV": -0.7}, "Ir 5d": {"electrons_per_atom": 7.8, "centre_eV": -3.87, "lower_mark_eV": -6.3, "upper_mark_eV": -1.0}}, "states_at_the_fermi_level_per_eV_per_atom": 0.86, "mean_states_per_eV_per_atom_in_ranges_from_the_fermi_level": {"−1.5 to 0 eV": 1.05, "−0.3 to 0 eV": 0.88, "0 to 0.3 eV": 0.91, "0 to 1.5 eV": 1.11}, "shares_at_the_fermi_level_percent": {"Ru 4d": 68, "Ir 5d": 26, "the rest": 6}, "states_at_the_fermi_level_per_eV_per_atom_of_its_element": {"Ru 4d": 0.93, "Ir 5d": 0.6}}, "structure": {"cell": {"a": 7.606, "b": 7.619, "c": 3.802}, "sites": [["Ru", "2a", 0, 0, 0], ["Ru", "4e", 0.25, 0.25, 0], ["Ru", "4j", 0, 0.2484, 0.5], ["Ir", "2b", 0.5, 0, 0], ["Ir", "4h", 0.2489, 0, 0.5]], "relaxed_in": "r²SCAN", "starting_structure": "a calculated one from the Alexandria database"}, "ground_state": {"method": "r²SCAN", "program": "our DFT code", "energy_above_hull_meV_per_atom": 51, "magnetic_order": "none"}, "notes_on_the_results": {"notes": ["Within 1.5 eV of the Fermi level the density of states, per eV and atom and averaged over about 0.1 eV, is highest (1.65) at +1.40 eV. Within 1.5 eV of the Fermi level it is lowest (0.85) at −0.10 eV."]}, "run_times": {"this_property": ["Our DFT code, r²SCAN single point with density of states (8 atoms, 441 k-points, 2,448-point k-mesh for the density of states): 20 s on 16 vCPUs (Intel Xeon)."]}}